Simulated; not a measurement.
{"formula": "ZrNiCu", "space_group": "I4mm", "property": "orbital make-up of the electronic states", "method": {"name": "r²SCAN, with Löwdin's projections of the states", "program": "our DFT code", "known_error": "In our tests on 61 crystals, our DFT code and VASP agreed within 0.05 eV on a centre and 1 point on a share nine times in ten, but another choice of orbitals often changes a share by 10 to 60% of itself, and typically moves a centre by 0.1 eV, or by 0.3 for an early metal's d and 0.7 for a metal's p."}, "notes": ["Our DFT code projects the states on free atoms' orbitals, made orthogonal by Löwdin's method, and our own script averages over energy, so counts and shares are approximate.", "A shell's centre is the mean energy of the middle 80% of its filled states, over all its element's atoms, and its marks are the means around their 10% and 90% points. Its count includes its share of the bonds, so a formally empty shell has one too.", "Energies are from the Fermi level, and states are counted down to −12 eV, or −17 for Zr 4d. A shell may have gaps between its marks, so its centre is a mean and needn't be a level. Weight in a distant band can pull a mark far out, and the centre too.", "Densities of states are of both spins, and are converged to about 5%, except beside narrow peaks and in dips. Those at the Fermi level are averaged over about 0.1 eV, so beside a steep edge they take in its tail.", "The rest of the states lies in shells that aren't named, such as most elements' outer s, or in no orbital, as between the atoms. Most metals' empty p shells aren't projected on, so their neighbours' counts and shares take in part of that weight."], "values": {"filled_shells": {"Zr 4d": {"electrons_per_atom": 3.3, "centre_eV": -2.64, "lower_mark_eV": -4.7, "upper_mark_eV": -0.7}, "Ni 3d": {"electrons_per_atom": 8.9, "centre_eV": -1.94, "lower_mark_eV": -3.3, "upper_mark_eV": -1.1}, "Cu 3d": {"electrons_per_atom": 9.6, "centre_eV": -3.54, "lower_mark_eV": -4.3, "upper_mark_eV": -2.2}}, "states_at_the_fermi_level_per_eV_per_atom": 0.42, "mean_states_per_eV_per_atom_in_ranges_from_the_fermi_level": {"−1.5 to 0 eV": 0.73, "−0.3 to 0 eV": 0.4, "0 to 0.3 eV": 0.43, "0 to 1.5 eV": 0.48}, "shares_at_the_fermi_level_percent": {"Zr 4d": 45, "Ni 3d": 25, "Cu 3d": 3, "the rest": 27}, "states_at_the_fermi_level_per_eV_per_atom_of_its_element": {"Zr 4d": 0.57, "Ni 3d": 0.31, "Cu 3d": 0.044}}, "structure": {"cell": {"a": 3.301, "c": 8.128}, "sites": [["Zr", "2a", 0, 0, 0], ["Ni", "2a", 0, 0, 0.3375], ["Cu", "2a", 0, 0, 0.6765]], "relaxed_in": "r²SCAN", "starting_structure": "a calculated one from the Alexandria database"}, "ground_state": {"method": "r²SCAN", "program": "our DFT code", "energy_above_hull_meV_per_atom": 72, "magnetic_order": "none"}, "notes_on_the_results": {"notes": ["Within 1.5 eV of the Fermi level the density of states, per eV and atom and averaged over about 0.1 eV, is highest (2.45) at the lower end of that range. Within 1.5 eV of the Fermi level it is lowest (0.26) at +0.75 eV.", "The remaining notes are on the crystal's structure and ground state.", "The crystal lies 72 meV per atom above another structure of this formula, one built by analogy with a form of ZrCoCu, in space group Cmcm."]}, "run_times": {"this_property": ["Our DFT code, r²SCAN single point with density of states (3 atoms, 12×12×12 k-mesh, 21×21×21 k-mesh for the density of states): 82 s on 4 vCPUs (Intel Xeon)."]}}